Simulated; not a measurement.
{"formula": "Cd4BeSe5", "space_group": "I-4", "property": "surface energy and band edges", "of": {"face": "(1 0 1)", "terminations": ["Se, with Cd at 0.20 Å beneath it as cut", "CdSe, with Cd at 1.04 Å beneath it as cut"]}, "method": {"name": "r²SCAN+rVV10 on a slab", "program": "dft"}, "notes": ["The cut breaks 7.8 Cd–Se (2.63 to 2.64 Å) and 2.0 Be–Se (2.25 Å) bonds per nm², for the two new faces together.", "The slab's two sides differ, so its energy and stress are their means, and any pair of numbers is in the order of the terminations.", "The slab is bare and stoichiometric. A learned potential (PET-OMat) chose its cut.", "The remaining notes are on the crystal's structure and ground state.", "The gap in r²SCAN+rVV10 is typically 20 to 30% too narrow, by our tests."], "caution": "Some of these results are doubtful; see the notes after them.", "values": {"mean_surface_energy_J_per_m2": null, "ionisation_energy_eV": null, "electron_affinity_eV": null}, "structure": {"cell": {"a": 9.291, "c": 5.929}, "sites": [["Cd", "8g", 0.1036, 0.2903, 0.4995], ["Be", "2a", 0, 0, 0], ["Se", "2c", 0, 0.5, 0.25], ["Se", "8g", 0.085, 0.8198, 0.7844]], "relaxed_in": "r²SCAN+rVV10", "starting_structure": "a calculated one, made by putting other elements into a structure from the Materials Project or the Crystallography Open Database and relaxing it with the learned potential PET-OMat", "slab": {"atoms": 50, "thickness_A": 25.0, "surface_cell": {"a": 7.21, "b": 7.21, "gamma": 80.3}}}, "ground_state": {"method": "r²SCAN+rVV10", "program": "dft", "energy_above_hull_meV_per_atom": 15, "magnetic_order": "none"}, "notes_on_the_results": {"notes": ["As cut, the slab has an electric field inside, from a polar cut or from charge that passes between its sides, and it wasn't relaxed. Another termination of this face needn't have one. Such a field tilts a slab's levels, and makes its energy depend on its thickness. So its figures are unreliable, and none is given as a value."], "on_the_method": {"known_error": "None applies, since it gives no value."}}, "run_times": {"this_property": ["The learned potential PET-OMat, first guess at the structure, which DFT may not use (10 atoms): 8 s on 4 vCPUs (Intel Xeon).", "The learned potential PET-OMat, screening and relaxations of candidate slabs, 4 runs (at most 128 atoms): from 49 s (1 face) to 5.5 min (15 faces) on 16 vCPUs (AMD EPYC), summing to 9.0 min.", "r²SCAN+rVV10 relaxation in a fixed cell, 2 runs (50 atoms, 3 k-points, cell with vacuum, 4 steps): 5 s each on one H100 GPU.", "r²SCAN+rVV10 relaxation in a fixed cell, 4 runs (cell with vacuum): from 39 s (60 atoms, 6 k-points, 6 steps) to 3.0 min (40 atoms, 6 k-points, 22 steps) on 16 vCPUs, summing to 5.6 min.", "r²SCAN+rVV10 single point, 6 runs: from 15 s (10 atoms, 45 k-points) to 3.0 min (50 atoms, 4 k-points, cell with vacuum) on 4 vCPUs, summing to 6.0 min.", "r²SCAN+rVV10 single point, 13 runs: from 9 s (50 atoms, 2 k-points, cell with vacuum) to 2.0 min (50 atoms, 64 k-points, cell with vacuum) on 16 vCPUs, summing to 11 min.", "r²SCAN+rVV10 single point with band energies, 3 runs (cell with vacuum): from 3.1 min (80 atoms, 4 k-points, bands at 13 k-points) to 3.8 min (80 atoms, 6 k-points, bands at 17 k-points) on 16 vCPUs (Intel Xeon), summing to 10 min.", "r²SCAN+rVV10 single point with band energies, 2 runs (10 atoms, bands at 1 k-point): 13 s (45 k-points) and 19 s (81 k-points) on 4 vCPUs (Intel Xeon).", "HSE06 single point, 4 runs: from 21 s (10 atoms, 81 k-points) to 3.8 min (50 atoms, 2 k-points, cell with vacuum) on 16 vCPUs, summing to 6.9 min.", "Together these used 12 vCPU-hours and 10 s of an H100.", "These runs were for 5 cuts of its faces together."]}}